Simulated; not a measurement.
{"material": "C2 Ni₅Ge₃(100) on P-6m2 TaN(10-10)", "family": "joints between two conductors", "design": {"substrate": "TaN P-6m2", "film": "Ni5Ge3", "fit": 1}, "method": "One abrupt interface between two stoichiometric slabs in vacuum, at 0 K, with the film strained to the substrate. Indices are on the axes of each space group's standard setting. Each crystal was relaxed beforehand in r²SCAN+rVV10 in VASP. The learned potential PET-MAD ranked its faces and endings, and with D3 chose the arrangement, and but for magnetic metals and some other magnets set the film's thinning and inner displacements and each slab's far face, which DFT holds as they are. r²SCAN+rVV10 in our DFT code (PAW, 480 eV, dipole correction) relaxed up to 6 Å on each side of the interface, and the same atoms of each slab alone, for up to three pairs of endings. The values are those of the pair with the highest work of separation less the cost of its two cuts, which is the potential's less what the bare slabs gain in DFT.", "check_against_measurements": {"summary": "The works were compared with published values for 30 pairs. The 6 pairs of solid elements, whose values rest on estimated surface energies, were 0.27 J/m² off (root mean square), but the 24 of a metal on a carbide, nitride or boride, mostly measured as liquid drops and then raised by 28% (the median by which the solid metals' calculated surface energies exceed their liquids' measured surface tensions), were 1.3 J/m² too high on average, and their differences hardly beat predicting none (1.15 against 1.26 J/m²). The work functions of 41 faces, nearly all of elements, were 0.31 eV off, and 0.11 eV too low on average. Works between other compounds, and the distance, are unchecked. About a fifth of the library was added after this comparison: most of its magnets, ordered alloys and semimetals, every crystal of over 24 atoms, and those with Pr, Nd or a noble gas.", "properties": {"work of separation": {"bar": "missed, with an error in a change of 1.18 J/m², against a bar of 0.45 and 1.44 for predicting no change", "least_change_taken_as_resolved": "1.45 J/m²"}, "contact potential": {"bar": "missed, with an error in a change of 0.41 eV, against a bar of 0.30 and 0.82 for predicting no change", "least_change_taken_as_resolved": "0.45 eV"}}}, "warnings": ["Nothing tests how far the two crystals would react in time, or whether this interface could be grown. Other faces, endings or oxygen contents can give very different values."], "substrate": {"formula": "TaN", "space_group": "P-6m2", "lattice_lengths_A": [2.931, 2.931, 2.881], "face": "(10-10)", "cells_in_the_ending": 1, "outer_planes_before_relaxing": "N, Ta at 0.8 Å, N at 2.5 Å", "on_the_relaxed_bare_face": "each element's outermost atom lies at a depth of 0.0 Å for N and 0.6 Å for Ta", "bare_work_function_eV": 5.44}, "film": {"formula": "Ni5Ge3", "space_group": "C2", "lattice_lengths_A": [10.693, 6.659, 6.286], "face": "(100)", "cells_in_the_ending": 1, "outer_planes_before_relaxing": "Ni₂, Ni₂Ge₂ at 0.8 Å, Ni₂ at 1.6 Å, Ni₂Ge₂ at 2.4 Å", "on_the_relaxed_bare_face": "each element's outermost atom lies at a depth of 0.0 Å for Ni and 0.3 Å for Ge", "note": "The lattice lengths are the unstrained crystal's, and the bare levels the strained film's.", "bare_work_function_eV": 4.84}, "fit": "1 cell of Ni₅Ge₃(100) on 5 of TaN(10-10), with [001] along [1-21-6], in 42.2 Å² and 98 atoms; the film is strained by +2.9% and −2.0% in the plane and −0.4% along its normal", "values": {"work_of_separation_J_per_m2": 2.4, "shortest_distance_across_A": 1.88, "contact_potential_eV": -0.6}, "standard_errors": {}, "definitions": {"work_of_separation_J_per_m2": "The energy to part the interface into two relaxed slabs, with the film still strained.", "shortest_distance_across_A": "The shortest distance between an atom of the substrate and one of the film.", "contact_potential_eV": "The film's work function less the substrate's, on the bare faces that join."}, "search": ["the learned potential PET-MAD, with D3's dispersion, relaxed 30 placings of 3 pairs of endings, and has a work of separation of 2.39 J/m² for this one", "TaN ends, before relaxing and in one cell of its face, in N, Ta at 0.8 Å, N at 2.5 Å", "Ni₅Ge₃ ends, before relaxing and in one cell of its face, in Ni₂, Ni₂Ge₂ at 0.8 Å, Ni₂ at 1.6 Å, Ni₂Ge₂ at 2.4 Å", "Ni₅Ge₃ is chiral, and the search may have laid it in either hand"], "other_endings": ["in the same DFT with Ni₅Ge₃ ending in Ge, Ni₂ at 0.7 Å, Ni₂Ge₂ at 1.5 Å, Ni₂ at 2.3 Å (the cut goes through a plane of Ge₂, and leaves it partly filled, with Ge), which ranks 0.41 J/m² behind: contact potential −0.57 eV and work of separation 1.93 J/m², with a bare work function of 4.87 eV for Ni₅Ge₃ and Ni–N nearest across (its joined cell's furthest atom, of Ni, moved 1.33 Å; less sure, for a rearranged joined cell)", "in the same DFT with Ni₅Ge₃ ending in Ge₂, Ni₂ at 0.7 Å, Ni₂Ge₂ at 1.5 Å, Ni₂ at 2.3 Å, which ranks 0.70 J/m² behind: contact potential −0.54 eV and work of separation 1.67 J/m², with a bare work function of 4.89 eV for Ni₅Ge₃ and Ge–N nearest across (its joined cell's furthest atom, of Ge, moved 0.56 Å)"], "bonding": "shortest distance across 1.88 Å (Ni–N, the film's atom first); contacts within 1.17 times their covalent radii and 0.7 Å of both atoms' shortest: Ni–N 11.8 per nm² at 1.88–2.13 Å, Ni–Ta 2.4 per nm² at 2.57 Å, Ge–Ta 4.7 per nm² at 3.13–3.21 Å", "structure": {"cell_A": [[-5.762, 2.93, 0.0], [-2.881, -5.861, 0.0], [0.0, 0.0, 38.4]], "symbols": "Ta N Ta N Ta N Ta N Ta N Ta N Ta N Ta N Ta N Ta N Ta N Ta N Ta N Ta N Ta N Ta N Ta N Ta N Ta N Ta N Ta N Ta N Ta N Ta N Ta N Ge Ge Ni Ni Ge Ge Ni Ni Ni Ni Ni Ni Ge Ge Ni Ni Ge Ge Ni Ni Ge Ge Ni Ni Ni Ni Ni Ni Ge Ge Ni Ni Ge Ge Ni Ni Ge Ge Ni Ni Ni Ni Ni Ni Ge Ge Ni Ni", "substrate_atoms": 50, "positions_from_the_learned_potential_A": [[-5.76, 0.0, 6.68], [-4.32, -1.46, 7.51], [-5.76, -1.46, 9.19], [-4.32, -2.93, 10.04], [-5.76, -0.0, 11.73], [-4.32, -1.47, 12.57], [-5.76, -1.47, 14.28], [-4.34, -2.93, 15.1], [-5.76, -2.91, 16.88], [-4.33, -1.46, 17.52], [-2.88, -5.86, 6.68], [-4.32, 1.47, 7.51], [-5.76, 1.47, 9.19], [-4.32, -0.0, 10.04], [-5.76, 2.93, 11.73], [-4.32, 1.47, 12.57], [-5.76, 1.46, 14.27], [-4.32, -0.0, 15.1], [-5.77, 0.01, 16.86], [-4.32, 1.46, 17.43], [-2.88, 0.0, 6.68], [-1.44, -1.46, 7.51], [-2.88, -1.46, 9.19], [-1.44, -2.93, 10.04], [-2.88, -0.0, 11.73], [-1.44, -1.47, 12.57], [-2.88, -1.46, 14.27], [-7.2, 0.0, 15.09], [-2.88, -2.91, 16.8], [-1.44, -1.48, 17.53], [-5.76, -2.93, 6.68], [-4.32, -4.39, 7.51], [-5.76, -4.4, 9.19], [-1.44, -0.0, 10.04], [-5.76, -2.93, 11.73], [-4.32, -4.4, 12.57], [-2.88, 1.46, 14.28], [-1.44, -0.0, 15.11], [-2.89, -0.0, 16.86], [-4.29, -4.39, 17.48], [-2.88, -2.93, 6.68], [-7.2, -1.46, 7.51], [-2.88, -4.4, 9.19], [-7.2, -2.93, 10.04], [-2.88, -2.93, 11.73], [-7.2, -1.47, 12.57], [-2.88, -4.4, 14.27], [-7.2, -2.93, 15.11], [-2.88, -5.85, 16.83], [-7.25, -1.46, 17.54], [-8.21, -2.2, 31.72], [-3.0, 1.06, 31.72], [-5.88, -2.4, 31.15], [-1.47, -0.71, 31.14], [-6.21, -0.03, 30.79], [-3.53, -1.86, 30.84], [-4.83, 1.79, 30.4], [-4.1, -4.08, 30.4], [-7.54, -1.59, 29.41], [-3.1, 0.15, 29.41], [-1.91, -2.04, 29.03], [-5.09, -1.32, 29.02], [-0.73, 0.01, 28.81], [-6.04, -3.46, 28.8], [-3.69, -3.51, 28.02], [-5.08, 1.02, 28.04], [-3.59, -0.88, 27.31], [-7.06, -0.6, 27.32], [-1.21, -0.96, 26.69], [-5.55, -2.47, 26.67], [-4.17, -4.52, 25.97], [-4.56, 2.06, 25.99], [-3.03, -2.53, 25.77], [-5.43, -0.05, 25.77], [-2.97, -0.11, 25.08], [-7.29, -1.58, 25.06], [-5.79, -3.56, 24.38], [-0.52, -0.17, 24.37], [-4.64, -1.58, 24.17], [-1.38, -2.29, 24.16], [-4.79, 0.68, 23.5], [-3.3, -3.53, 23.51], [-7.47, -2.39, 22.88], [-2.41, 0.53, 22.88], [-5.02, -2.45, 21.97], [-0.9, -1.36, 22.04], [-5.19, -0.23, 21.17], [-2.73, -2.6, 21.18], [-4.06, 1.77, 21.48], [-3.66, -4.69, 21.42], [-6.99, -1.61, 20.67], [-2.64, -0.28, 20.61], [-1.29, -2.26, 19.32], [-4.34, -1.75, 19.43], [-5.82, 2.5, 19.97], [-5.32, -3.78, 19.87], [-3.04, -4.19, 19.03], [-4.32, 0.84, 19.19]], "relaxed_positions_A": [[-5.76, 0.0, 6.68], [-4.32, -1.46, 7.51], [-5.76, -1.46, 9.19], [-4.32, -2.93, 10.04], [-5.76, 0.0, 11.73], [-4.32, -1.47, 12.57], [-5.76, -1.47, 14.28], [-4.33, -2.93, 15.11], [-5.77, -2.91, 16.87], [-4.33, -1.46, 17.5], [-2.88, -5.86, 6.68], [-4.32, 1.47, 7.51], [-5.76, 1.47, 9.19], [-4.32, -0.0, 10.04], [-5.76, 2.93, 11.73], [-4.32, 1.47, 12.57], [-5.76, 1.45, 14.27], [-4.32, -0.0, 15.11], [-5.77, 0.0, 16.84], [-4.32, 1.45, 17.43], [-2.88, 0.0, 6.68], [-1.44, -1.46, 7.51], [-2.88, -1.46, 9.19], [-1.44, -2.93, 10.04], [-2.88, 0.0, 11.73], [-1.44, -1.47, 12.57], [-2.88, -1.46, 14.27], [-7.2, -0.0, 15.1], [-2.88, -2.91, 16.79], [-1.44, -1.49, 17.52], [-5.76, -2.93, 6.68], [-4.32, -4.39, 7.51], [-5.76, -4.4, 9.19], [-1.44, -0.0, 10.04], [-5.76, -2.93, 11.73], [-4.32, -4.4, 12.57], [-2.88, 1.46, 14.28], [-1.44, -0.01, 15.12], [-2.88, 0.0, 16.86], [-4.28, -4.4, 17.47], [-2.88, -2.93, 6.68], [-7.2, -1.46, 7.51], [-2.88, -4.4, 9.19], [-7.2, -2.93, 10.04], [-2.88, -2.93, 11.73], [-7.2, -1.47, 12.57], [-2.88, -4.4, 14.26], [-7.2, -2.94, 15.12], [-2.88, -5.85, 16.81], [-7.26, -1.46, 17.5], [-8.21, -2.17, 31.76], [-3.01, 1.09, 31.76], [-5.89, -2.37, 31.19], [-1.47, -0.68, 31.18], [-6.22, -0.0, 30.83], [-3.54, -1.83, 30.88], [-4.84, 1.82, 30.44], [-4.11, -4.04, 30.44], [-7.55, -1.56, 29.45], [-3.11, 0.18, 29.45], [-1.92, -2.01, 29.07], [-5.1, -1.29, 29.06], [-0.74, 0.04, 28.85], [-6.05, -3.43, 28.84], [-3.7, -3.48, 28.06], [-5.09, 1.06, 28.08], [-3.6, -0.84, 27.35], [-7.07, -0.57, 27.36], [-1.21, -0.93, 26.72], [-5.56, -2.44, 26.71], [-4.18, -4.49, 26.01], [-4.57, 2.09, 26.02], [-3.04, -2.5, 25.81], [-5.44, -0.02, 25.81], [-2.98, -0.08, 25.12], [-7.3, -1.55, 25.1], [-5.8, -3.53, 24.41], [-0.53, -0.14, 24.41], [-4.64, -1.56, 24.22], [-1.37, -2.26, 24.2], [-4.78, 0.67, 23.5], [-3.28, -3.5, 23.52], [-7.49, -2.38, 22.89], [-2.39, 0.58, 22.9], [-5.03, -2.44, 22.03], [-0.86, -1.26, 22.11], [-5.18, -0.22, 21.17], [-2.71, -2.53, 21.23], [-4.04, 1.78, 21.49], [-3.66, -4.61, 21.4], [-6.98, -1.6, 20.7], [-2.62, -0.23, 20.64], [-1.31, -2.23, 19.33], [-4.28, -1.71, 19.4], [-5.82, 2.52, 20.0], [-5.3, -3.73, 19.86], [-2.99, -4.2, 19.01], [-4.32, 0.88, 19.22]], "largest_force_eV_per_A": 0.062}, "run_times": ["structure search with the learned potential PET-MAD and D3 (98 atoms): 314 s on 16 vCPUs (AMD EPYC).", "r²SCAN+rVV10 relaxation of a slab in our DFT code, 7 runs (48 to 98 atoms): 38 to 409 s each on 16 vCPUs (AMD EPYC).", "r²SCAN+rVV10 single point of a slab in our DFT code, 7 runs (48 to 98 atoms): 85 to 447 s each on 16 vCPUs (AMD EPYC, Intel Xeon)."]}